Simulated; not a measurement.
{"formula": "TeO2", "space_group": "P4_12_12", "property": "relaxed structure and ground state", "method": {"name": "HSEsol", "program": "dft", "in_general": "The crystal is relaxed with density functional theory in a plane-wave PAW code, using HSEsol, a hybrid of PBEsol with a quarter of exact exchange at short range, with spin. DFT starts from a learned potential's guess (PET-MAD or PET-OMat) where that lies near the starting structure, and from the starting structure too where the guess goes far. A few collinear magnetic orders are tried wherever a moment survives, and the relaxation keeps the starting symmetry unless such an order lowers it. All this is at 0 K, for perfectly ordered crystals, without zero-point energy, spin–orbit coupling, a Hubbard U or long-range dispersion forces. Here r²SCAN relaxes each crystal first and searches its magnetic orders. HSEsol then relaxes it again on a coarser k-mesh, and its energy is corrected to the usual mesh by the change that r²SCAN shows between the two. In HSE06, where we tested it, that leaves an error of about 2 meV per atom in an insulator, and up to 20 in a metal. Where both functionals give a crystal no moments and a gap of over 0.15 eV, and r²SCAN shows that the coarser mesh displaces its structure, that is corrected in the same way.", "caveats": ["HSEsol keeps HSE06's screening length, which HSE06's authors chose partly by its agreement with 13 solids' measured band gaps, and this crystal may have been among them."]}, "structure": {"cell": {"a": 4.785, "c": 7.562}, "sites": [["Te", "4a", 0.0263, 0.0263, 0], ["O", "8b", 0.1414, 0.2573, 0.1859]], "relaxed_in": "HSEsol", "starting_structure": "a measured one from the Crystallography Open Database", "before_relaxation": {"space_group": "P4_12_12", "cell": {"a": 4.808, "c": 7.612}, "sites": [["Te", "4a", 0.0268, 0.0268, 0], ["O", "8b", 0.1386, 0.2576, 0.1862]]}}, "values": {"volume_Å3_per_atom": 14.43, "density_g_per_cm3": 6.12, "formation_energy_eV_per_atom": -1.01, "band_gap_eV": 4.17, "least_direct_gap_eV": 4.24, "magnetic_order": "none"}, "measured": ["Measured at an unlisted temperature: a = 4.808 Å and c = 7.612 Å (Journal of Physics C 21, 4611, 1988; COD 1530871). The relaxed volume is 1.6% smaller. In the measured cell, the relaxed fractional coordinates put every atom within 0.02 Å of its measured place."], "notes_on_the_results": {"notes": ["Relaxed TeO₂: space group P4_12_12, 12 atoms in the primitive cell, 14.43 Å³ per atom, 6.12 g/cm³", "Neighbours: Te has 4 O (2 at 1.87 and 2 at 2.10 Å, the nearest two 102° apart). O has 2 Te at 1.87 and 2.10 Å (139° apart).", "Formation energy: −1.010 eV per atom, from trigonal Te (space group P3_121) and O₂ molecules.", "Magnetism: no moments.", "r²SCAN had relaxed the crystal to 15.06 Å³ per atom.", "Band gap (HSEsol): 4.17 eV, indirect, from a point near k = (0.33, 0, 0) to a point near k = (0.25, 0.25, 0). The least direct gap is 4.24 eV, at a point near k = (0.24, 0.24, 0). On this structure r²SCAN's gap is 3.52 eV, and its least direct gap is 3.59 eV. Here k is in the reciprocal axes of the conventional cell."]}, "run_times": {"this_calculation": ["r²SCAN single point, 4 runs (12 atoms): from 3 s (18 k-points) to 27 s (75 k-points, spin-polarised) on 4 vCPUs, summing to 47 s.", "r²SCAN relaxation (12 atoms, 75 k-points, 5 steps): 32 s on 4 vCPUs (Intel Xeon).", "HSEsol relaxation (12 atoms, 18 k-points, 6 steps): 41 s on 16 vCPUs (AMD EPYC).", "r²SCAN single point with band energies, 3 runs (12 atoms, 75 k-points): from 7 s (bands at 13 k-points) to 17 s (bands at 37 k-points) on 4 vCPUs, summing to 38 s.", "HSEsol single point with band energies (12 atoms, 32 k-points, bands at 2 k-points): 20 s on 16 vCPUs (AMD EPYC).", "Together these used 24 vCPU-minutes."]}}